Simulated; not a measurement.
{"what": "The passage of one Sn atom through monolayer 1H-TaS₂ with O in place of one S of the upper face.", "series": ["Metals through monolayer 1H-TaS₂ with O in place of one S of the upper face (the metal changes)", "Sn through openings in monolayer 1H-TaS₂ (the opening changes)", "Sn through sheets with O in place of one chalcogen of the upper face (the sheet changes)"], "method": "Plane-wave PAW DFT in our DFT code, with a smooth cutoff about 540 eV, Gaussian smearing of 0.1 eV, a dipole correction and a search for lower electronic states at each minimum and top. Structures, and every value that names no other method, are from rev-vdW-DF2 on a shifted 2×2 k-mesh, at its own lattice constant. The values of r²SCAN+rVV10, RPBE are single points at those structures, and not their own minima or saddles. RPBE has no dispersion. In our tests r²SCAN+rVV10 made cells of this sheet magnetic with no guest, which is probably false and makes that method's values noisy. Each value under energies includes the change that rev-vdW-DF2 gave on a shifted 4×4 k-mesh. The periodic cell is neutral, with one guest, and the sheet free-standing, with no substrate, metal film or field. Energies are static, with no zero-point or thermal terms, and with collinear spin and no spin–orbit coupling.", "search": "The learned potential PET-MAD-S 1.6 proposed the structures: it dropped the atom on up to ten spots of each face (or of one, where they're alike) and put it at 16 random places in the sheet, all within 2.5 Å of the defect's middle, and relaxed 13 ways through, of which 3 had their minima relaxed in DFT. The minima and tops given here were then relaxed in rev-vdW-DF2, with every atom free and the cell fixed, the tops by a climbing elastic band. The atom was also dropped into the widest channel in rev-vdW-DF2 itself. The path is the lowest over all those hops, which may be joined through copies by symmetry. Hops that looked far lower than the highest weren't climbed. No path was tried on which the atom stays behind in place of one of the sheet's, so a lower route may exist.", "lab_check": "The barriers are unchecked, as we found no measured one for a metal's passage through a known opening. Against related measurements, mostly on supported sheets or bulk crystals, r²SCAN+rVV10 missed two of our marks. Taking a top under the free atom's energy plus 0.3 eV as passable, it gave 4 of 5 reported outcomes (3 of them inferred with DFT's help), but not the only one that was blocked, Au at bilayer silica. For K on graphene it gave a binding 46% (0.46 eV) stronger, and a height just over 7% lower, than those on graphite, against marks of 25% and 7%. It met our marks on 6 bond lengths in graphene's holes (1.2% off on average; 4 are EXAFS fits of N-doped carbon powders) and on adatoms' sites and magnetism (5 of 6 right, but not Co's site).", "known_errors": "The search can miss a lower path or minimum. A second one, with other random starts and twice the effort, moved 5 of 58 random cases' barriers by over 0.1 eV: one down by 0.4 eV (53%), and four up by 8 to 14%. Another learned potential led DFT to a barrier over 0.1 eV lower in 2 of 27 (by 4 to 5%), and to such a deeper minimum in 1 of 28 (by 7% of its binding). Cells about twice as large moved 10 barriers by 0.05 eV on average (1.5% of their mean, but 45% of the smallest), and their binding energies by up to 7%, though the cases that depend most on the k-mesh weren't among them. In 4 cases VASP, on the same structures, differed by up to 0.02 eV in the barrier (at most 8%) and up to 0.13 eV in the binding energy (29% of that one).", "definitions": "A minimum counts if the guest has pulled none of the sheet's atoms from its place and lies within 3.3 Å of the defect's axis, or else only where no other was found. A landing is the lowest such one that an atom dropped from that side relaxed into, which can lie within the sheet, or at which the proposed paths stopped at over 2.1 Å from the middle on that side, if the way from there has the same top. A barrier is the path's top over that landing, so it leaves out the energy to get away again afterwards. The binding energy is the free atom's and the empty sheet's, less that of the deepest minimum that counts, which needn't lie on the path. A height is over the sheet's middle plane, as that lies about the atom. The solid metal is β-Sn.", "empty_sheet": {"cell": "Ta16O1S31", "unstrained_lattice_constant_A": 3.325, "faces_are_alike": false, "widest_straight_channel_radius_to_the_nuclei_A": 1.86, "cell_moment_muB": {"rev-vdW-DF2": 0.0, "r²SCAN+rVV10": 0.16, "RPBE": 0.0}, "work_function_of_the_upper_face_eV": 6.12, "about": "This is the lowest form that was found from starts near the plain cut. One whose atoms have hopped to other sites could be lower.", "largest_move_as_the_opening_relaxed_A": 0.2}, "free_atom_moment_muB": {"rev-vdW-DF2": 2.0, "r²SCAN+rVV10": 2.0, "RPBE": 2.0}, "energies": {"barrier_from_above_eV": {"rev-vdW-DF2": 5.53, "r²SCAN+rVV10": 5.78, "RPBE": 5.4}, "barrier_from_below_eV": {"rev-vdW-DF2": 5.48, "r²SCAN+rVV10": 5.71, "RPBE": 5.45}, "binding_energy_eV": {"rev-vdW-DF2": 3.91, "r²SCAN+rVV10": 3.78, "RPBE": 3.1}, "top_over_the_free_atom_eV": {"rev-vdW-DF2": 1.62, "r²SCAN+rVV10": 2.0, "RPBE": 2.3}, "deepest_minimum_over_the_solid_metal_eV": {"rev-vdW-DF2": -0.62}, "top_over_the_solid_metal_eV": {"rev-vdW-DF2": 4.91}, "deepest_minimum_over_an_adatom_on_the_perfect_sheet_eV": {"rev-vdW-DF2": -0.03, "r²SCAN+rVV10": -0.24, "RPBE": 0.02}, "top_over_an_adatom_on_the_perfect_sheet_eV": {"rev-vdW-DF2": 5.5, "r²SCAN+rVV10": 5.54, "RPBE": 5.42}}, "agreement": {"barrier_from_above": "The 3 functionals span 0.38 eV (7% of rev-vdW-DF2's value), and agree on the sign.", "binding_energy": "The 3 functionals span 0.81 eV (21% of rev-vdW-DF2's value), and agree on the sign.", "top_over_the_free_atom": "The 3 functionals span 0.68 eV (42% of rev-vdW-DF2's value), and agree on the sign."}, "rates": {"about": "log₁₀ of the passages a second of an atom at the upper landing, by Arrhenius's law with an assumed, and not calculated, attempt frequency of 10¹³ per second. It leaves out getting away on the far side, and the atom's leaving by easier ways.", "at_100_C": {"rev-vdW-DF2": -61.7, "r²SCAN+rVV10": -65.1, "RPBE": -59.9, "spread_in_decades": 5.1}, "at_400_C": {"rev-vdW-DF2": -28.4, "r²SCAN+rVV10": -30.3, "RPBE": -27.4, "spread_in_decades": 2.8}}, "landing_from_above": {"height_A": 2.98, "nearest_neighbours_A": {"O": [2.19], "S": [2.68, 2.7], "Ta": [3.14]}, "guest_hirshfeld_moment_muB": 0.0, "guest_bader_charge_e": 1.14, "largest_move_of_a_sheet_atom_A": 0.14, "cell_moment_muB": {"rev-vdW-DF2": 0.0, "r²SCAN+rVV10": 0.24, "RPBE": 0.0}, "work_function_of_the_upper_face_eV": 5.4}, "landing_from_below": {"height_A": -3.31, "nearest_neighbours_A": {"S": [2.61, 2.62, 2.63], "Ta": [3.34]}, "guest_hirshfeld_moment_muB": 0.0, "guest_bader_charge_e": 1.02, "largest_move_of_a_sheet_atom_A": 0.08, "cell_moment_muB": {"rev-vdW-DF2": 0.0, "r²SCAN+rVV10": 0.12, "RPBE": 0.0}, "work_function_of_the_upper_face_eV": 6.06}, "top_of_the_path": {"height_A": -1.28, "nearest_neighbours_A": {"S": [2.32], "Ta": [2.63, 3.08]}, "guest_hirshfeld_moment_muB": 0.0, "guest_bader_charge_e": 0.87, "sheet_bonds_opened": ["O–Ta from 2.06 to 3.96 Å", "S–Ta from 2.51 to 4.69 Å", "S–Ta from 2.51 to 3.04 Å", "S–Ta from 2.48 to 4.34 Å"], "sheet_bonds_made": ["S–Ta from 4.20 to 2.40 Å"], "largest_move_of_a_sheet_atom_A": 1.88, "cell_moment_muB": {"rev-vdW-DF2": 0.0, "r²SCAN+rVV10": 0.37, "RPBE": 0.0}, "work_function_of_the_upper_face_eV": 5.79, "energy_of_bending_the_sheet_alone_eV": 5.58}, "path": {"about": "From above to below, in rev-vdW-DF2, without the finer mesh. Energies count from the landing from above, and the images' include the smearing's entropy.", "steps": [{"minimum_eV": 0.0, "height_A": 2.98, "nearest_neighbours_A": {"O": [2.19], "S": [2.68, 2.7], "Ta": [3.14]}}, {"hop": "climbed", "top_eV": 5.58, "images_height_A": [2.98, 2.91, 2.26, 0.73, -1.28, -2.58, -3.05, -3.16, -3.32], "images_eV": [0.0, 1.84, 3.72, 5.03, 5.58, 4.56, 3.55, 2.36, 0.06], "images_cell_moment_muB": [0, 0, 0, 0, 0, 0, 0, 0, 0]}, {"minimum_eV": 0.06, "height_A": -3.32, "nearest_neighbours_A": {"S": [2.61, 2.62, 2.63], "Ta": [3.35]}}, {"hop": "not climbed, as it looked far lower than the highest"}, {"minimum_eV": 0.41, "height_A": -3.34, "nearest_neighbours_A": {"S": [2.59, 2.61, 2.65]}}, {"hop": "not climbed, as it looked far lower than the highest"}, {"minimum_eV": 0.05, "height_A": -3.31, "nearest_neighbours_A": {"S": [2.61, 2.62, 2.63], "Ta": [3.34]}}], "crosses_this_far_from_the_axis_A": 1.6, "higher_paths_tops_eV": [5.85, 6.21]}, "structures": {"about": "Cartesian positions in Å, from rev-vdW-DF2, of the guest and of 24 of the sheet's atoms about its way.", "cell": [[13.302, 0.0, 0.0], [-6.651, 11.52, 0.0], [0.0, 0.0, 17.0]], "empty": ["Ta -1.56 0.92 -0.04", "O 0.02 -0.03 0.97", "S 0.00 0.00 -1.77", "S -1.64 2.83 1.54", "S -1.69 2.88 -1.56", "Ta 1.69 -4.79 0.03", "Ta -0.03 -1.82 -0.04", "S 1.62 -2.82 1.55", "S 1.64 -2.88 -1.55", "Ta 1.55 0.95 -0.03", "S 3.25 0.01 1.54", "S 3.32 0.02 -1.54", "Ta 0.03 3.80 -0.02", "S 1.65 2.83 1.56", "S 1.69 2.87 -1.58", "Ta 3.33 -1.94 -0.01", "Ta 5.00 0.95 0.03", "S -3.26 0.00 1.53", "S -3.33 0.02 -1.54", "Ta -1.70 -4.79 0.02", "S 0.00 -5.74 1.58", "Ta -3.29 -1.94 -0.02", "S -1.62 -2.84 1.56", "S -1.64 -2.90 -1.58"], "landing_from_above": ["Sn -0.03 -1.17 2.90", "Ta -1.61 0.92 -0.08", "O -0.01 -0.04 1.03", "S -0.01 0.01 -1.74", "S -1.62 2.79 1.56", "S -1.68 2.87 -1.58", "Ta 1.64 -4.80 0.02", "Ta 0.02 -1.87 -0.16", "S 1.64 -2.80 1.56", "S 1.67 -2.92 -1.60", "Ta 1.61 0.90 -0.07", "S 3.25 0.01 1.56", "S 3.33 0.03 -1.58", "Ta -0.03 3.84 -0.01", "S 1.63 2.81 1.53", "S 1.68 2.88 -1.54", "Ta 3.30 -1.88 -0.04", "Ta 4.97 0.96 0.04", "S -3.24 0.00 1.57", "S -3.33 0.03 -1.59", "Ta -1.65 -4.84 0.02", "S 0.00 -5.74 1.62", "Ta -3.36 -1.87 -0.03", "S -1.65 -2.80 1.53", "S -1.68 -2.91 -1.57"], "landing_from_below": ["Sn -1.79 1.03 -3.37", "Ta -1.55 0.90 -0.04", "O 0.02 -0.01 0.91", "S 0.06 -0.03 -1.82", "S -1.65 2.82 1.50", "S -1.68 2.91 -1.56", "Ta 1.68 -4.81 0.03", "Ta -0.03 -1.86 -0.05", "S 1.61 -2.82 1.54", "S 1.65 -2.89 -1.55", "Ta 1.59 0.96 -0.05", "S 3.25 0.01 1.54", "S 3.33 0.02 -1.55", "Ta 0.05 3.82 -0.01", "S 1.64 2.82 1.57", "S 1.70 2.88 -1.59", "Ta 3.34 -1.93 0.00", "Ta 5.01 0.95 0.03", "S -3.27 0.01 1.50", "S -3.36 0.00 -1.55", "Ta -1.70 -4.78 0.03", "S -0.01 -5.74 1.58", "Ta -3.29 -1.97 -0.01", "S -1.62 -2.83 1.57", "S -1.65 -2.91 -1.59"], "top_of_the_path": ["Sn 0.44 -1.07 -1.72", "Ta -1.62 1.14 -0.28", "O 0.03 0.28 0.43", "S -0.16 1.04 -2.47", "S -1.57 2.78 1.55", "S -1.66 3.19 -1.57", "Ta 1.88 -4.87 0.19", "Ta -0.54 -3.38 -0.95", "S 1.34 -2.72 1.14", "S 1.91 -3.34 -1.88", "Ta 1.65 1.21 -0.04", "S 3.18 -0.04 1.47", "S 3.23 -0.01 -1.58", "Ta 0.04 3.93 0.09", "S 1.64 2.84 1.72", "S 1.84 3.16 -1.46", "Ta 3.35 -2.01 -0.08", "Ta 5.05 0.93 0.11", "S -3.10 -0.05 1.31", "S -3.36 0.16 -1.75", "Ta -1.62 -5.28 0.93", "S 0.30 -5.93 2.08", "Ta -3.38 -1.86 -0.35", "S -1.71 -2.91 1.08", "S -2.06 -2.67 -2.50"]}, "run_times": ["relaxation with rev-vdW-DF2 in our DFT code (3 atoms): 9 s on 8 vCPUs (AMD EPYC).", "starting structures, relaxed by the learned potential PET-MAD-S 1.6 (48 atoms): 43 s on 4 vCPUs (AMD EPYC).", "rev-vdW-DF2 relaxations in our DFT code, with searches for lower electronic states, 17 runs (48 to 49 atoms): 152 to 711 s each on 16 vCPUs (AMD EPYC, Intel Xeon).", "a search for resting places and paths, by the learned potential PET-MAD-S 1.6 (49 atoms): 990 s on 8 vCPUs (Intel Xeon).", "rev-vdW-DF2 climbing elastic band in our DFT code, with a search for lower electronic states at its top, 5 runs (49 atoms): 249 to 1,313 s each on 16 vCPUs (AMD EPYC, Intel Xeon).", "single points in our DFT code, with searches for lower electronic states, by rev-vdW-DF2, r²SCAN+rVV10, RPBE, 5 runs (1 to 49 atoms): 393 to 5,153 s each on 16 vCPUs (AMD EPYC, Intel Xeon).", "single points in our DFT code, with searches for lower electronic states, by rev-vdW-DF2 (48 atoms): 283 s on 16 vCPUs (AMD EPYC).", "rev-vdW-DF2 relaxation of the solid metal in our DFT code (2 atoms): 23 s on 8 vCPUs (AMD EPYC)."]}